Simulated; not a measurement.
{"formula": "Mn2B3", "space_group": "Cmcm", "property": "surface energy and work function", "of": {"face": "(0 0 1)", "termination": "Mn2B3, with Mn2B3 at 1.50 Å beneath it as cut"}, "method": {"name": "r²SCAN on a slab", "program": "dft", "known_error": "In our r²SCAN tests on four faces of Fe and Ni, work functions were 0.25 to 1.0 eV too low, and Fe's mean surface energy matched measurement; other magnets' are untested."}, "notes": ["The slab was started in the crystal's magnetic order, and no other was tried at the face.", "The surface stress is rough: in our test on one face of a metal, it went from 0.8 to 1.9 N/m with the mesh and the thickness.", "The moments are sizes, for each element's outermost atoms, however deep those lie. Each is within a sphere whose radius is about 0.4 of its atom's shortest bond, so a change in that bond at the face changes the value by that alone.", "The slab is bare and stoichiometric. A learned potential (PET-OMat) chose its cut and starting positions, from which r²SCAN relaxed it. A reconstruction may have been missed, and no other thickness was tried.", "The remaining notes are on the crystal's structure and ground state.", "r²SCAN can give a metal moments that are too large, or that the real one lacks, and can choose the wrong order."], "caution": "The crystal's structure or ground state is in some doubt; see the notes after the results.", "values": {"surface_energy_J_per_m2": 2.88, "work_function_eV": 5.01, "tensile_surface_stress_averaged_over_directions_N_per_m": 4.1, "outer_atoms_move_out_from_slab_middle_A": {"Mn": -0.01, "B": -0.05}, "moment_within_spheres_of_topmost_atoms_μB": {"Mn": 3.2}, "their_moment_within_spheres_in_the_crystal_μB": {"Mn": 2.67}}, "structure": {"cell": {"a": 2.989, "b": 18.257, "c": 2.992}, "sites": [["Mn", "4c", 0, 0.0708, 0.25], ["Mn", "4c", 0, 0.7951, 0.25], ["B", "4c", 0, 0.3808, 0.25], ["B", "4c", 0, 0.4759, 0.25], ["B", "4c", 0, 0.6704, 0.25]], "relaxed_in": "r²SCAN", "starting_structure": "a calculated one from the Open Quantum Materials Database", "slab": {"atoms": 80, "thickness_A": 12.0, "surface_cell": {"a": 5.98, "b": 9.25, "gamma": 99.3}}}, "ground_state": {"method": "r²SCAN", "program": "dft", "energy_above_hull_meV_per_atom": 36, "magnetic_order": "antiferromagnetic", "kind_of_order_is_decided_in_this_method": false}, "notes_on_the_results": {"notes": ["The cut breaks 44.0 Mn–B (2.20 to 2.31 Å), 33.0 Mn–Mn (2.67 to 2.99 Å) and 11.0 B–B (1.74 to 1.76 Å) bonds per nm², for the two new faces together.", "The remaining notes are on the crystal's structure and ground state.", "The magnetic order is undecided, since the lowest states are too close to rank with confidence.", "In its magnetic order, a distortion shifts atoms by up to 0.02 Å, which is averaged out in the structure that is given."]}, "run_times": {"this_property": ["The learned potential PET-OMat, first guess at the structure, which DFT may not use (20 atoms): 7 s on 4 vCPUs (AMD EPYC).", "The learned potential PET-OMat, screening and relaxations of candidate slabs, 4 runs: from 51 s (at most 96 atoms, 1 face) to 2.6 min (at most 179 atoms, 6 faces) on 16 vCPUs, summing to 6.9 min.", "r²SCAN relaxation in a fixed cell, 3 runs (spin-polarised, cell with vacuum): from 45 s (40 atoms, 91 k-points, 5 steps) to 2.4 min (120 atoms, 20 k-points, 6 steps) on 16 vCPUs, summing to 4.8 min.", "r²SCAN single point (120 atoms, 42 k-points, spin-polarised, cell with vacuum): 10 s on one H100 GPU.", "r²SCAN single point, 5 runs (spin-polarised): from 54 s (20 atoms, 1,386 k-points) to 3.4 min (80 atoms, 60 k-points, cell with vacuum) on 16 vCPUs, summing to 7.6 min.", "Together these used 5.2 vCPU-hours and 10 s of an H100.", "These runs were for 3 cuts of its faces together."]}}